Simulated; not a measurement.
{"formula": "ErNiGe", "space_group": "Pnma", "property": "plasma frequency and Fermi velocity", "method": {"name": "r²SCAN", "program": "Our DFT code and BoltzTraP2 26.3.1", "known_error": "In our tests on 28 metals, its plasma frequencies missed the measured ones by 13% in the median and were mostly too high, most of all in the magnets Fe and FeSn, at 1.7 and 2.6 times the measured."}, "notes": ["BoltzTraP2 interpolated the bands from 2950 irreducible k-points. The sums over the Fermi surface are at 300 K, without spin–orbit coupling. The plasma frequency is Drude's, unscreened. All electrons are taken to have one mean free path λ, which isn't calculated. Correlations that make electrons heavier are left out.", "The remaining notes are on the crystal's structure and ground state.", "Er is calculated as trivalent, with its 4f electrons held in the core, so their moment and levels are left out. Its PAW file is pslibrary's, regenerated with an added f projector that was set by agreement with VASP."], "caution": "The crystal's structure or ground state is in some doubt; see the notes after the results.", "values": {"plasma_frequency_eV": 3.68, "rms_fermi_velocity_1e5_m_per_s": 4.17, "resistivity_times_mean_free_path_1e-16_ohm_m2": 16.0, "lowest_plasma_frequency_eV": 3.25, "highest_plasma_frequency_eV": 4.4, "resistivity_times_mean_free_path_along_best_axis_1e-16_ohm_m2": 10.8, "resistivity_times_mean_free_path_along_worst_axis_1e-16_ohm_m2": 22.8}, "structure": {"cell": {"a": 6.819, "b": 4.176, "c": 7.194}, "sites": [["Er", "4c", 0.0078, 0.25, 0.2075], ["Ni", "4c", 0.3085, 0.25, 0.9191], ["Ge", "4c", 0.1985, 0.25, 0.5893]], "relaxed_in": "r²SCAN", "starting_structure": "a calculated one from the Materials Project"}, "ground_state": {"method": "r²SCAN", "program": "our DFT code", "energy_above_hull_meV_per_atom": 0, "magnetic_order_without_4f_moments": "none"}, "notes_on_the_results": {"notes": ["The plasma frequency is 4.40 eV along b, 3.27 along c and 3.25 along a, with a root mean square of 3.68. On their own k-mesh, these sums have 0.51 states per eV and atom at the Fermi level.", "The resistivity times λ is 10.8 × 10⁻¹⁶ Ω m² along b, 19.4 along a and 22.8 along c, with a harmonic mean of 16.0.", "The remaining notes are on the crystal's structure and ground state.", "Learned potentials relaxed some other structures of this formula and put them higher, and DFT didn't calculate them, so one may still be lower."]}, "run_times": {"this_property": ["Our DFT code, r²SCAN single point with band energies, 11 runs (12 atoms, 224 k-points): from 11 s (bands at 75 k-points) to 51 s (bands at 983 k-points) on 16 vCPUs (AMD EPYC), summing to 5.4 min.", "BoltzTraP2, band interpolation and Boltzmann transport, 5 runs (12 atoms, 6 bands): from 3 s (75 irreducible k-points) to 50 s (2,950 irreducible k-points) on 4 vCPUs (AMD EPYC), summing to 70 s.", "Together these used 91 vCPU-minutes."]}}